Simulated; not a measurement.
{"formula": "Ce3Pt5Si", "space_group": "Imma", "property": "Bader charges", "method": {"name": "r²SCAN, with Bader's analysis of the density", "program": "our DFT code", "known_error": "In our tests on over 100 crystals, our DFT code's and VASP's mean charges of an element differed by 0.01 e in the median, and by about 0.3 e at most, in perchlorates, where our DFT code's match a calculation with all the electrons."}, "notes": ["A Bader charge is not an oxidation state: in a salt it's usually smaller, and in an alloy it also counts how the atoms share the space.", "Our own script averages the atoms' charges, and gives any maximum of the density on a bond between two like atoms of a non-metal or metalloid to those atoms.", "Electrons between the atoms, as in an electride, count as an atom's unless the density has a maximum there.", "The values leave out spin–orbit coupling.", "The remaining notes are on the crystal's structure and ground state.", "r²SCAN leaves the 4f electron of trivalent Ce at the Fermi level, which can make an insulator a metal. A partly filled 4f shell has several states in r²SCAN, and a calculation can end in one that is up to 0.1 eV per atom above the lowest.", "r²SCAN can give a metal moments that are too large, or that the real one lacks, and can choose the wrong order."], "caution": "The crystal's structure or ground state is in some doubt; see the notes after the results.", "values": {"mean_charges_e": {"Ce": 1.6, "Pt": -1.13, "Si": 0.85}, "mean_basin_volumes_Å3": {"Ce": 18.7, "Pt": 22.7, "Si": 10.7}}, "structure": {"cell": {"a": 7.328, "b": 13.021, "c": 7.553}, "sites": [["Ce", "4e", 0, 0.25, 0.6287], ["Ce", "8h", 0, 0.0494, 0.2771], ["Pt", "4c", 0.25, 0.25, 0.25], ["Pt", "16j", 0.2018, 0.1059, 0.9369], ["Si", "4e", 0, 0.25, 0.0323]], "relaxed_in": "r²SCAN", "starting_structure": "a calculated one from the Materials Project"}, "ground_state": {"method": "r²SCAN", "program": "our DFT code", "energy_above_hull_meV_per_atom": 3, "magnetic_order": "ferromagnetic", "kind_of_order_is_decided_in_this_method": false}, "notes_on_the_results": {"notes": ["The remaining notes are on the crystal's structure and ground state.", "The magnetic order is undecided, since the lowest states are too close to rank with confidence."]}, "run_times": {"this_property": ["Our DFT code, r²SCAN single point with Bader charges, with its SCF unconverged (36 atoms, 128 k-points, spin-polarised): 29 min on 16 vCPUs (AMD EPYC).", "Our DFT code, r²SCAN single point with Bader charges (36 atoms, 128 k-points, spin-polarised): 2.1 h on 32 vCPUs (Intel Xeon).", "Together these used 73 vCPU-hours."]}}